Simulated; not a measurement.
{"material": "Zr5NiSb3", "space_group": "P6_3/mcm (193)", "method": "Plane-wave PAW DFT in our DFT code, on a perfect, fully ordered crystal, which may really be disordered, or stable only at another pressure or temperature. The main method, r²SCAN, relaxed it at 0 K within its space group, and searched its primitive cell for a lower electronic or magnetic state. Its Fermi surface is in r²SCAN, PBEsol, LAK (the meta-GGA of Lebeda, Aschebrock and Kümmel), HSE06 and r²SCAN with spin–orbit coupling, all from that structure and any moments, with no further search. Spin–orbit coupling is left out unless it's named. The interpolated bands were cut into sheets at a row of energies, for a thermal mean at 295 K, and Chambers's formula was summed over the electrons' semiclassical orbits on them, without magnetic breakdown. Except in any section on phonons, the scattering isn't calculated. Every state is assumed to have either the same mean free path λ or the same relaxation time, whose size then cancels from the weak-field Hall coefficient. In r²SCAN, PBEsol, LAK, HSE06 and r²SCAN with spin–orbit coupling the sheets are the program's coarser ones, since the run with the usual ones failed. The Hall tensors for assumed scattering in r²SCAN, PBEsol, LAK, HSE06 and r²SCAN with spin–orbit coupling, at 295 K, and any bands' parts of them, come instead from further runs, in which our own code summed the weak-field limit of Chambers's formula over the sheets' triangles, with no orbits. Those sheets were cut at the usual accuracy.", "definitions": "The Hall tensor R is that of E = (R B) × J, and is negative for electrons. Its mean is a third of its trace. The Hall density is 1/|eR|, from that mean, and counts the carriers only for a single round pocket. ρλ is the resistivity times an equal path, and its mean is that of the mean conductivity. The Hall mobility is the size of the mean R over the mean resistivity, so in an anisotropic metal it mixes directions. It's left out where the anisotropy is extreme, or puts it above the mobility for every choice of axes. The ballistic conductance is per area of the named plane. x lies along a, y in the plane of a and b, and z at right angles to both.", "tests": "Our tests, as shares of a Hall tensor's largest component (or of 0.5e-10 m³/C, if that is more), for assumed scattering: in the main method, finer meshes and sheets moved about 4,000 metals' tensors at 0 K by a median 0.3%, about one in 100 by over 10%, and the worst by 56%. Our own sum over the triangles stands in for the orbits where the usual sheets failed, where ρλ differs over tenfold between directions, or where the tensors at 0 and 295 K lie very far apart. In PBEsol, VASP with BoltzTraP2 repeated 131 cells of up to 8 atoms within a median 2.5% for equal paths and 5% for equal times, though a tenth were over about 20% off, and the worst 73%. The finer settings moved the mean transverse magnetoresistance at 100 T nm by a median 0.3% of itself and up to 20%, where it's over 0.001%. HSE06's k-mesh is twice as coarse as the others', and neither it nor the phonons' meshes were tested.", "lab_check": "Our Hall coefficients missed their lab check, which was fixed beforehand for equal paths. In 15 nonmagnetic compounds at room temperature, two of them silicides and none an aluminide, the main method's differed from the measured ones by a median 59%, with one sign wrong, and 5 of 14 elements' signs were wrong too. For equal times the compounds' differed by 57%, with no sign wrong. With the phonons' own scattering they differed by 39%, with no sign wrong, in the 14 that gave a value. Most of the measurements are of films or were read off figures, and three doubtful ones were left out. Other studies of three of our worst misses, which we looked for only afterwards, differ from those used by up to tenfold and lie nearer to ours, so these figures may overstate our errors up to twofold.", "series": ["Crystals in P6_3/mcm with 6 Sb, 4+6 Zr and 2 X in the primitive cell: Hall coefficients"], "doubts": ["Some of these results are doubtful; see the notes after them."], "with_the_phonons'_scattering": "Its phonons weren't calculated, so its stability is unchecked too.", "Hall_coefficient_at_295_K_for_assumed_scattering_1e-10_m3_C": {"r²SCAN": {"equal_mean_free_paths": {"field along a": 2.04, "field along c": 6.95, "mean": 3.68}, "equal_relaxation_times": {"field along a": -0.066, "field along c": -6.4, "mean": -2.18}}, "PBEsol": {"equal_mean_free_paths": {"field along a": 0.954, "field along c": 9.12, "mean": 3.68}, "equal_relaxation_times": {"field along a": 0.109, "field along c": -5.13, "mean": -1.64}}, "LAK": {"equal_mean_free_paths": {"field along a": 2.42, "field along c": 5.5, "mean": 3.45}, "equal_relaxation_times": {"field along a": 0.012, "field along c": -8.21, "mean": -2.73}}, "HSE06": {"equal_mean_free_paths": {"field along a": 2.67, "field along c": 9.31, "mean": 4.88}, "equal_relaxation_times": {"field along a": 0.176, "field along c": -6.04, "mean": -1.9}}, "r²SCAN with spin–orbit coupling": {"equal_mean_free_paths": {"field along a": 1.96, "field along c": 7.16, "mean": 3.69}, "equal_relaxation_times": {"field along a": -0.204, "field along c": -5.91, "mean": -2.11}}}, "its_mean_for_equal_paths": {"sign": "All 5 methods with a value have it positive, though they share that assumption.", "range_across_methods_1e-10_m3_C": 1.43, "as_percent_of_their_mean_size": 37.0, "equal_times_give_the_opposite_sign_in": ["r²SCAN", "PBEsol", "LAK", "HSE06", "r²SCAN with spin–orbit coupling"]}, "by_band_in_r²SCAN_for_equal_paths": {"about": "The bands near the Fermi level, upwards in energy, but for those with next to no part. Two that a screw axis sticks together on a face of the zone count as one.", "bands": [{"percent_of_the_conductivity": 3.4, "part_of_the_mean_Hall_coefficient_1e-10_m3_C": 1.08}, {"percent_of_the_conductivity": 20.2, "part_of_the_mean_Hall_coefficient_1e-10_m3_C": 2.26}, {"percent_of_the_conductivity": 68.5, "part_of_the_mean_Hall_coefficient_1e-10_m3_C": 3.14}, {"percent_of_the_conductivity": 7.9, "part_of_the_mean_Hall_coefficient_1e-10_m3_C": -2.79}]}, "magnetoresistance": {"about": "The rise of the resistivity in a field, in % and to no finer than 0.001, for equal paths. It depends only on the field times the path. A mean is over fields and currents along x, y and z. These values have no lab check.", "transverse_mean": {"r²SCAN": {"100 T nm": 3.5, "1000 T nm": 89.0}, "PBEsol": {"100 T nm": 3.1, "1000 T nm": 83.0}, "LAK": {"100 T nm": 3.4, "1000 T nm": 92.0}, "HSE06": {"100 T nm": 3.4, "1000 T nm": 96.0}, "r²SCAN with spin–orbit coupling": {"100 T nm": 3.3, "1000 T nm": 88.0}}, "longitudinal_mean": {"r²SCAN": {"100 T nm": 1.7, "1000 T nm": 23.0}, "PBEsol": {"100 T nm": 1.6, "1000 T nm": 22.0}, "LAK": {"100 T nm": 1.6, "1000 T nm": 23.0}, "HSE06": {"100 T nm": 1.6, "1000 T nm": 22.0}, "r²SCAN with spin–orbit coupling": {"100 T nm": 1.5, "1000 T nm": 22.0}}, "in_r²SCAN_at_100_T_nm": {"field along x": {"current along x": 2.3, "current along y": 5.1, "current along z": 3.2}, "field along y": {"current along x": 5.2, "current along y": 2.4, "current along z": 3.2}, "field along z": {"current along x": 2.0, "current along y": 2.0, "current along z": 0.53}}}, "Fermi_surface": {"r²SCAN": {"rho_lambda_1e-16_ohm_m2": {"along a": 33.6, "along c": 9.35, "mean": 18.0}, "mean_speed_1e5_m_s": 3.6, "ballistic_conductance_1e15_S_m2": {"(0001)": 0.623, "(10-10)": 0.269, "(11-20)": 0.27, "(10-11)": 0.528}}, "PBEsol": {"rho_lambda_1e-16_ohm_m2": {"along a": 37.2, "along c": 8.42, "mean": 17.4}, "mean_speed_1e5_m_s": 3.47, "ballistic_conductance_1e15_S_m2": {"(0001)": 0.676, "(10-10)": 0.255, "(11-20)": 0.256, "(10-11)": 0.565}}, "LAK": {"rho_lambda_1e-16_ohm_m2": {"along a": 32.4, "along c": 10.1, "mean": 18.7}, "mean_speed_1e5_m_s": 3.63, "ballistic_conductance_1e15_S_m2": {"(0001)": 0.585, "(10-10)": 0.272, "(11-20)": 0.273, "(10-11)": 0.501}}, "HSE06": {"rho_lambda_1e-16_ohm_m2": {"along a": 33.7, "along c": 10.1, "mean": 18.9}, "mean_speed_1e5_m_s": 4.25, "ballistic_conductance_1e15_S_m2": {"(0001)": 0.584, "(10-10)": 0.262, "(11-20)": 0.264, "(10-11)": 0.497}}, "r²SCAN with spin–orbit coupling": {"rho_lambda_1e-16_ohm_m2": {"along a": 34.9, "along c": 9.55, "mean": 18.5}, "mean_speed_1e5_m_s": 3.56, "ballistic_conductance_1e15_S_m2": {"(0001)": 0.605, "(10-10)": 0.258, "(11-20)": 0.26, "(10-11)": 0.516}}}, "at_0_K": {"Hall_coefficient_1e-10_m3_C": {"r²SCAN": {"equal_mean_free_paths": {"field along a": 4.95, "field along c": 5.66, "mean": 5.19}, "equal_relaxation_times": {"field along a": 0.652, "field along c": -5.58, "mean": -1.43}}}, "largest_change_of_a_component_with_finer_meshes_and_sheets_in_r²SCAN": {"equal_mean_free_paths": {"1e-10_m3_C": 0.2, "percent_of_the_largest_component": 3.5}, "equal_relaxation_times": {"1e-10_m3_C": 0.046, "percent_of_the_largest_component": 0.8}}}, "copper_calculated_likewise": {"Hall_coefficient_at_295_K_1e-10_m3_C": {"with_the_phonons'_scattering": {"r²SCAN": -0.399, "PBEsol": -0.389, "RPBE": -0.477}, "equal_mean_free_paths": {"r²SCAN": -0.357, "PBEsol": -0.358, "LAK": -0.35, "HSE06": -0.375}, "equal_relaxation_times": {"r²SCAN": -0.452, "PBEsol": -0.453, "LAK": -0.444, "HSE06": -0.472}}, "transverse_magnetoresistance_at_100_T_nm_percent": {"r²SCAN": 0.027, "PBEsol": 0.027, "LAK": 0.027, "HSE06": 0.028}}, "structure_in_r²SCAN": {"conventional_cell": {"lengths_A": [8.611, 8.611, 5.7928], "angles_deg": [90.0, 90.0, 120.0]}, "primitive_vectors_A": [[8.611, 0.0, 0.0], [-4.3055, 7.4574, 0.0], [0.0, 0.0, 5.7928]], "fractional_sites": [["Zr", 0.3333, 0.6667, 0.0], ["Zr", 0.6667, 0.3333, 0.5], ["Zr", 0.6667, 0.3333, 0.0], ["Zr", 0.3333, 0.6667, 0.5], ["Zr", 0.2547, 0.0, 0.25], ["Zr", 0.0, 0.2547, 0.25], ["Zr", 0.7453, 0.7453, 0.25], ["Zr", 0.7453, 0.0, 0.75], ["Zr", 0.0, 0.7453, 0.75], ["Zr", 0.2547, 0.2547, 0.75], ["Ni", 0.0, 0.0, 0.0], ["Ni", 0.0, 0.0, 0.5], ["Sb", 0.6114, 0.0, 0.25], ["Sb", 0.0, 0.6114, 0.25], ["Sb", 0.3886, 0.3886, 0.25], ["Sb", 0.3886, 0.0, 0.75], ["Sb", 0.0, 0.3886, 0.75], ["Sb", 0.6114, 0.6114, 0.75]]}, "notes_on_the_results": {"doubts": ["In HSE06 the program warned of a possible lower state, with a gap or unpaired spins, though true metals can get that warning too. None was searched for.", "The mean Hall coefficient's sign depends on the scattering: r²SCAN's for equal paths is the opposite of that for equal times, and so may be wrong.", "In r²SCAN its ρλ differs 3.6-fold between directions, so a polycrystal's Hall coefficient can lie far from this mean."]}, "run_times": ["r²SCAN relaxation of the crystal, with a search for lower electronic states, in our DFT code (18 atoms): 328 s on 32 vCPUs (Intel Xeon).", "r²SCAN Fermi sheets at 295 K, with their orbits in a magnetic field, in our DFT code, in which at least one calculation stopped for want of memory: 65 s on 16 vCPUs (AMD EPYC).", "r²SCAN Fermi sheets at 295 K, with their orbits in a magnetic field, in our DFT code (18 atoms): 347 s on 16 vCPUs (Intel Xeon).", "r²SCAN Fermi sheets at 0 K, with their orbits in a magnetic field, in our DFT code, 2 runs (18 atoms): 61 to 117 s each on 16 vCPUs (Intel Xeon).", "PBEsol Fermi sheets at 295 K, with their orbits in a magnetic field, in our DFT code, in which at least one calculation stopped for want of memory: 87 s on 16 vCPUs (Intel Xeon).", "PBEsol Fermi sheets at 295 K, with their orbits in a magnetic field, in our DFT code (18 atoms): 114 s on 16 vCPUs (Intel Xeon).", "LAK Fermi sheets at 295 K, with their orbits in a magnetic field, in our DFT code, in which at least one calculation stopped for want of memory: 144 s on 16 vCPUs (Intel Xeon).", "LAK Fermi sheets at 295 K, with their orbits in a magnetic field, in our DFT code (18 atoms): 68 s on 16 vCPUs (AMD EPYC).", "HSE06 Fermi sheets at 295 K, with their orbits in a magnetic field, in our DFT code, in which at least one calculation stopped for want of memory: 301 s on 16 vCPUs (Intel Xeon).", "HSE06 Fermi sheets at 295 K, with their orbits in a magnetic field, in our DFT code (18 atoms): 141 s on 16 vCPUs (Intel Xeon).", "r²SCAN with spin–orbit coupling Fermi sheets at 295 K, with their orbits in a magnetic field, in our DFT code, in which at least one calculation stopped for want of memory: 734 s on 16 vCPUs (Intel Xeon).", "r²SCAN with spin–orbit coupling Fermi sheets at 295 K, with their orbits in a magnetic field, in our DFT code (18 atoms): 799 s on 16 vCPUs (Intel Xeon).", "r²SCAN Fermi sheets at 295 K, for the sum over their triangles, in our DFT code (18 atoms): 1,512 s on 16 vCPUs (Intel Xeon).", "PBEsol Fermi sheets at 295 K, for the sum over their triangles, in our DFT code (18 atoms): 923 s on 16 vCPUs (Intel Xeon).", "LAK Fermi sheets at 295 K, for the sum over their triangles, in our DFT code (18 atoms): 871 s on 16 vCPUs (Intel Xeon).", "HSE06 Fermi sheets at 295 K, for the sum over their triangles, in our DFT code (18 atoms): 1,434 s on 16 vCPUs (AMD EPYC).", "r²SCAN with spin–orbit coupling Fermi sheets at 295 K, for the sum over their triangles, in our DFT code, in which at least one calculation stopped for want of memory: 149 s on 16 vCPUs (AMD EPYC).", "r²SCAN with spin–orbit coupling Fermi sheets at 295 K, for the sum over their triangles, in our DFT code (18 atoms): 2,316 s on 32 vCPUs (Intel Xeon)."]}